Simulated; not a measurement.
{"series": "Ir through openings in monolayer 1H-WS₂", "what_changes": "the opening", "about": "These values are gathered from the members' own records, and the series may have further members that aren't given here. A pair of members is compared in the methods that have both. The methods disagree on it if two put it in opposite orders, each by more than any stated margin, and it's otherwise too close to tell if one is within that margin. Signs are counted likewise. A percentage is null where the mean size is within the margin. Agreement between methods doesn't show that they're right.", "quantities": [{"quantity": "the barrier for one neutral atom to pass through, from where it lands on the upper face (0 where it falls into the opening; a low one can hide a deep trap, as it leaves out the energy to get away), in eV", "methods_and_checks": ["Plane-wave PAW DFT in our DFT code, on a neutral, free-standing sheet. r²SCAN+rVV10 (in TaS₂ and NbS₂, rev-vdW-DF2) relaxed the minima and paths, which the learned potential PET-MAD-S 1.6 proposed, and the other functionals are single points at its structures. The barriers are unchecked, as we found no measured one for a metal's passage through a known opening. Against related measurements, mostly on supported sheets or bulk crystals, r²SCAN+rVV10 missed two of our marks. Taking a top under the free atom's energy plus 0.3 eV as passable, it gave 4 of 5 reported outcomes (3 of them inferred with DFT's help), but not the only one that was blocked, Au at bilayer silica. For K on graphene it gave a binding 46% (0.46 eV) stronger, and a height just over 7% lower, than those on graphite, against marks of 25% and 7%. It met our marks on 6 bond lengths in graphene's holes (1.2% off on average; 4 are EXAFS fits of N-doped carbon powders) and on adatoms' sites and magnetism (5 of 6 right, but not Co's site). The search can miss a lower path or minimum. A second one, with other random starts and twice the effort, moved 5 of 58 random cases' barriers by over 0.1 eV: one down by 0.4 eV (53%), and four up by 8 to 14%. Another learned potential led DFT to a barrier over 0.1 eV lower in 2 of 27 (by 4 to 5%), and to such a deeper minimum in 1 of 28 (by 7% of its binding). Cells about twice as large moved 10 barriers by 0.05 eV on average (1.5% of their mean, but 45% of the smallest), and their binding energies by up to 7%, though the cases that depend most on the k-mesh weren't among them. In 4 cases VASP, on the same structures, differed by up to 0.02 eV in the barrier (at most 8%) and up to 0.13 eV in the binding energy (29% of that one)."], "members": [{"member": "O in place of one S of the upper face", "r²SCAN+rVV10": 2.99, "HSE06+rVV10": 2.73, "rev-vdW-DF2": 3.12, "RPBE": 3.6}, {"member": "no defect", "r²SCAN+rVV10": 3.71, "HSE06+rVV10": 3.54, "rev-vdW-DF2": 3.78, "RPBE": 4.22}, {"member": "one S vacancy in the upper face", "note": "On the way from below the atom meets a trap, out of which it has to climb about 2.4 eV in r²SCAN+rVV10, more than the barrier from that side.", "r²SCAN+rVV10": 4.88, "HSE06+rVV10": 5.22, "rev-vdW-DF2": 4.79, "RPBE": 4.99}, {"member": "one W vacancy", "note": "In r²SCAN+rVV10 the opening holds the atom 7.4 eV more tightly than the perfect sheet does, so getting away costs more than passing.", "r²SCAN+rVV10": 0.17, "HSE06+rVV10": 0.19, "rev-vdW-DF2": 0.09, "RPBE": 0.13}, {"member": "two S vacancies, one in each face and as close as they can be", "note": "In r²SCAN+rVV10 the opening holds the atom 2.5 eV more tightly than the perfect sheet does, so getting away costs more than passing.", "r²SCAN+rVV10": 2.24, "HSE06+rVV10": 2.39, "rev-vdW-DF2": 2.34, "RPBE": 2.72}, {"member": "two neighbouring S vacancies in the upper face", "note": "The highest hop stays outside the sheet, on one face, so the crossing itself is easier than the barrier.", "r²SCAN+rVV10": 4.07, "HSE06+rVV10": 4.14, "rev-vdW-DF2": 3.9, "RPBE": 3.6}, {"member": "a vacancy of one W and three of its S neighbours (cut from the upper face)", "note": "From above the atom relaxes as far as it does from below, so no barrier was found on the way in. What holds it back is the depth of its minimum. In r²SCAN+rVV10 the opening holds the atom 5.5 eV more tightly than the perfect sheet does, so getting away costs more than passing.", "r²SCAN+rVV10": 0.0}, {"member": "two neighbouring empty S columns", "note": "In r²SCAN+rVV10 the opening holds the atom 2.9 eV more tightly than the perfect sheet does, so getting away costs more than passing.", "r²SCAN+rVV10": 1.12, "HSE06+rVV10": 1.2, "rev-vdW-DF2": 1.27, "RPBE": 1.64}, {"member": "a vacancy of one W and all its six S neighbours", "note": "From above the atom relaxes as far as it does from below, so no barrier was found on the way in. What holds it back is the depth of its minimum. In r²SCAN+rVV10 the opening holds the atom 6.1 eV more tightly than the perfect sheet does, so getting away costs more than passing. ", "r²SCAN+rVV10": 0.0}], "agreement": {"margin": 0.1, "all methods": {"on_each_member's_sign": {"agree": 6, "disagree": 0, "too_close_to_tell": 1}, "on_each_pair's_order": {"agree": 19, "disagree": 1, "too_close_to_tell": 1}}, "HSE06+rVV10 against r²SCAN+rVV10": {"on_each_member's_sign": {"agree": 7, "disagree": 0}, "on_each_pair's_order": {"agree": 21, "disagree": 0}, "mean_difference": 0.0329, "mean_absolute_difference_as_percent_of_the_mean_size": 5.7, "mean_absolute_difference_in_changes_between_members_as_percent_of_their_mean_size": 11.6}, "rev-vdW-DF2 against r²SCAN+rVV10": {"on_each_member's_sign": {"agree": 6, "disagree": 0, "too_close_to_tell": 1}, "on_each_pair's_order": {"agree": 21, "disagree": 0}, "mean_difference": 0.0157, "mean_absolute_difference_as_percent_of_the_mean_size": 4.1, "mean_absolute_difference_in_changes_between_members_as_percent_of_their_mean_size": 7.3}, "RPBE against r²SCAN+rVV10": {"on_each_member's_sign": {"agree": 7, "disagree": 0}, "on_each_pair's_order": {"agree": 19, "disagree": 1, "too_close_to_tell": 1}, "mean_difference": 0.246, "mean_absolute_difference_as_percent_of_the_mean_size": 14.3, "mean_absolute_difference_in_changes_between_members_as_percent_of_their_mean_size": 22.1}}}, {"quantity": "the atom's binding energy in the deepest minimum that was found at the opening with the sheet's atoms in their places, from the free atom (positive where it binds), in eV", "methods_and_checks": ["Plane-wave PAW DFT in our DFT code, on a neutral, free-standing sheet. r²SCAN+rVV10 (in TaS₂ and NbS₂, rev-vdW-DF2) relaxed the minima and paths, which the learned potential PET-MAD-S 1.6 proposed, and the other functionals are single points at its structures. The barriers are unchecked, as we found no measured one for a metal's passage through a known opening. Against related measurements, mostly on supported sheets or bulk crystals, r²SCAN+rVV10 missed two of our marks. Taking a top under the free atom's energy plus 0.3 eV as passable, it gave 4 of 5 reported outcomes (3 of them inferred with DFT's help), but not the only one that was blocked, Au at bilayer silica. For K on graphene it gave a binding 46% (0.46 eV) stronger, and a height just over 7% lower, than those on graphite, against marks of 25% and 7%. It met our marks on 6 bond lengths in graphene's holes (1.2% off on average; 4 are EXAFS fits of N-doped carbon powders) and on adatoms' sites and magnetism (5 of 6 right, but not Co's site). The search can miss a lower path or minimum. A second one, with other random starts and twice the effort, moved 5 of 58 random cases' barriers by over 0.1 eV: one down by 0.4 eV (53%), and four up by 8 to 14%. Another learned potential led DFT to a barrier over 0.1 eV lower in 2 of 27 (by 4 to 5%), and to such a deeper minimum in 1 of 28 (by 7% of its binding). Cells about twice as large moved 10 barriers by 0.05 eV on average (1.5% of their mean, but 45% of the smallest), and their binding energies by up to 7%, though the cases that depend most on the k-mesh weren't among them. In 4 cases VASP, on the same structures, differed by up to 0.02 eV in the barrier (at most 8%) and up to 0.13 eV in the binding energy (29% of that one)."], "members": [{"member": "O in place of one S of the upper face", "note": "In r²SCAN+rVV10 a minimum with an atom of the sheet out of its place lies 0.32 eV deeper.", "r²SCAN+rVV10": 2.8, "HSE06+rVV10": 2.67, "rev-vdW-DF2": 3.08, "RPBE": 2.07}, {"member": "no defect", "r²SCAN+rVV10": 2.81, "HSE06+rVV10": 2.69, "rev-vdW-DF2": 3.08, "RPBE": 2.06}, {"member": "one S vacancy in the upper face", "r²SCAN+rVV10": 5.54, "HSE06+rVV10": 5.52, "rev-vdW-DF2": 5.7, "RPBE": 4.47}, {"member": "one W vacancy", "r²SCAN+rVV10": 10.2, "HSE06+rVV10": 10.65, "rev-vdW-DF2": 10.09, "RPBE": 8.8}, {"member": "two S vacancies, one in each face and as close as they can be", "r²SCAN+rVV10": 5.29, "HSE06+rVV10": 5.29, "rev-vdW-DF2": 5.51, "RPBE": 4.32}, {"member": "two neighbouring S vacancies in the upper face", "r²SCAN+rVV10": 5.79, "HSE06+rVV10": 5.7, "rev-vdW-DF2": 5.98, "RPBE": 4.75}, {"member": "a vacancy of one W and three of its S neighbours (cut from the upper face)", "r²SCAN+rVV10": 8.26, "HSE06+rVV10": 8.16, "rev-vdW-DF2": 8.49, "RPBE": 7.45}, {"member": "two neighbouring empty S columns", "r²SCAN+rVV10": 5.7, "HSE06+rVV10": 5.63, "rev-vdW-DF2": 5.93, "RPBE": 4.72}, {"member": "a vacancy of one W and all its six S neighbours", "r²SCAN+rVV10": 8.94, "HSE06+rVV10": 8.6, "rev-vdW-DF2": 9.26, "RPBE": 8.18}], "agreement": {"margin": 0.1, "all methods": {"on_each_member's_sign": {"agree": 9, "disagree": 0}, "on_each_pair's_order": {"agree": 34, "disagree": 0, "too_close_to_tell": 2}}, "HSE06+rVV10 against r²SCAN+rVV10": {"on_each_member's_sign": {"agree": 9, "disagree": 0}, "on_each_pair's_order": {"agree": 34, "disagree": 0, "too_close_to_tell": 2}, "mean_difference": -0.0467, "mean_absolute_difference_as_percent_of_the_mean_size": 2.4, "mean_absolute_difference_in_changes_between_members_as_percent_of_their_mean_size": 7.0}, "rev-vdW-DF2 against r²SCAN+rVV10": {"on_each_member's_sign": {"agree": 9, "disagree": 0}, "on_each_pair's_order": {"agree": 34, "disagree": 0, "too_close_to_tell": 2}, "mean_difference": 0.199, "mean_absolute_difference_as_percent_of_the_mean_size": 3.6, "mean_absolute_difference_in_changes_between_members_as_percent_of_their_mean_size": 4.2}, "RPBE against r²SCAN+rVV10": {"on_each_member's_sign": {"agree": 9, "disagree": 0}, "on_each_pair's_order": {"agree": 34, "disagree": 0, "too_close_to_tell": 2}, "mean_difference": -0.946, "mean_absolute_difference_as_percent_of_the_mean_size": 15.4, "mean_absolute_difference_in_changes_between_members_as_percent_of_their_mean_size": 8.1}}}]}